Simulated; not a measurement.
{"what": "The passage of one Li atom through monolayer 1H-MoS₂ with two S vacancies, one in each face and as close as they can be, at 4% biaxial tension.", "series": ["Metals through monolayer 1H-MoS₂ with two S vacancies, one in each face and as close as they can be, at 4% biaxial tension (the metal changes)", "Li through monolayer 1H-MoS₂ with two S vacancies, one in each face and as close as they can be, under biaxial tension (the strain changes)"], "method": "Plane-wave PAW DFT in our DFT code, with a smooth cutoff about 450 eV, Gaussian smearing of 0.01 eV, a dipole correction and a search for lower electronic states at each minimum and top. Structures, and every value that names no other method, are from r²SCAN+rVV10 on Γ alone, at its own lattice constant. The values of HSE06+rVV10, rev-vdW-DF2, RPBE are single points at those structures, and not their own minima or saddles. HSE06's rVV10 has our DFT code's own fitted damping. RPBE has no dispersion. Each value under energies includes the change that r²SCAN+rVV10 gave on a Γ-centred 3×3 k-mesh. The periodic cell is neutral, with one guest, and the sheet free-standing, with no substrate, metal film or field. Energies are static, with no zero-point or thermal terms, and with collinear spin and no spin–orbit coupling.", "search": "The learned potential PET-MAD-S 1.6 proposed the structures: it dropped the atom on up to ten spots of each face (or of one, where they're alike) and put it at 16 random places in the sheet, all within 2.5 Å of the defect's middle, and relaxed 13 ways through, of which 3 had their minima relaxed in DFT. The minima and tops given here were then relaxed in r²SCAN+rVV10, with every atom free and the cell fixed, the tops by a climbing elastic band. The atom was also dropped into the widest channel in r²SCAN+rVV10 itself. The path is the lowest over all those hops, which may be joined through copies by symmetry. Hops that looked far lower than the highest weren't climbed. No path was tried on which the atom stays behind in place of one of the sheet's, so a lower route may exist. The landings and the path were chosen on the coarser k-mesh. In choosing the deepest minimum, one more within 0.15 eV of the lowest was also compared on the finer one.", "lab_check": "The barriers are unchecked, as we found no measured one for a metal's passage through a known opening. Against related measurements, mostly on supported sheets or bulk crystals, r²SCAN+rVV10 missed two of our marks. Taking a top under the free atom's energy plus 0.3 eV as passable, it gave 4 of 5 reported outcomes (3 of them inferred with DFT's help), but not the only one that was blocked, Au at bilayer silica. For K on graphene it gave a binding 46% (0.46 eV) stronger, and a height just over 7% lower, than those on graphite, against marks of 25% and 7%. It met our marks on 6 bond lengths in graphene's holes (1.2% off on average; 4 are EXAFS fits of N-doped carbon powders) and on adatoms' sites and magnetism (5 of 6 right, but not Co's site).", "known_errors": "The search can miss a lower path or minimum. A second one, with other random starts and twice the effort, moved 5 of 58 random cases' barriers by over 0.1 eV: one down by 0.4 eV (53%), and four up by 8 to 14%. Another learned potential led DFT to a barrier over 0.1 eV lower in 2 of 27 (by 4 to 5%), and to such a deeper minimum in 1 of 28 (by 7% of its binding). Cells about twice as large moved 10 barriers by 0.05 eV on average (1.5% of their mean, but 45% of the smallest), and their binding energies by up to 7%, though the cases that depend most on the k-mesh weren't among them. In 4 cases VASP, on the same structures, differed by up to 0.02 eV in the barrier (at most 8%) and up to 0.13 eV in the binding energy (29% of that one).", "definitions": "A minimum counts if the guest has pulled none of the sheet's atoms from its place and lies within 3.3 Å of the defect's axis, or else only where no other was found. A landing is the lowest such one that an atom dropped from that side relaxed into, which can lie within the sheet, or at which the proposed paths stopped at over 2.1 Å from the middle on that side, if the way from there has the same top. A barrier is the path's top over that landing, so it leaves out the energy to get away again afterwards. The binding energy is the free atom's and the empty sheet's, less that of the deepest minimum that counts, which needn't lie on the path. A height is over the sheet's middle plane, as that lies about the atom. The solid metal is bcc Li.", "empty_sheet": {"cell": "Mo27S52", "unstrained_lattice_constant_A": 3.172, "faces_are_alike": true, "widest_straight_channel_radius_to_the_nuclei_A": 1.82, "cell_moment_muB": {"r²SCAN+rVV10": 0.0, "HSE06+rVV10": 0.0, "rev-vdW-DF2": 0.0, "RPBE": 0.0}, "highest_filled_and_lowest_empty_level_from_the_upper_vacuum_eV": {"r²SCAN+rVV10": [-5.85, -5.18], "HSE06+rVV10": [-6.15, -5.05]}, "about": "This is the lowest form that was found from starts near the plain cut. One whose atoms have hopped to other sites could be lower.", "largest_move_as_the_opening_relaxed_A": 0.15}, "free_atom_moment_muB": {"r²SCAN+rVV10": 1.0, "HSE06+rVV10": 1.0, "rev-vdW-DF2": 1.0, "RPBE": 1.0}, "energies": {"barrier_from_above_eV": {"r²SCAN+rVV10": 2.57, "HSE06+rVV10": 1.76, "rev-vdW-DF2": 2.63, "RPBE": 2.77}, "binding_energy_eV": {"r²SCAN+rVV10": 2.95, "HSE06+rVV10": 3.16, "rev-vdW-DF2": 2.69, "RPBE": 2.44}, "top_over_the_free_atom_eV": {"r²SCAN+rVV10": -0.38, "HSE06+rVV10": -1.4, "rev-vdW-DF2": -0.05, "RPBE": 0.33}, "deepest_minimum_over_the_solid_metal_eV": {"r²SCAN+rVV10": -1.33}, "top_over_the_solid_metal_eV": {"r²SCAN+rVV10": 1.24}, "deepest_minimum_over_an_adatom_on_the_perfect_sheet_eV": {"r²SCAN+rVV10": -0.42, "HSE06+rVV10": -0.53, "rev-vdW-DF2": -0.37, "RPBE": -0.44}, "top_over_an_adatom_on_the_perfect_sheet_eV": {"r²SCAN+rVV10": 2.15, "HSE06+rVV10": 1.23, "rev-vdW-DF2": 2.26, "RPBE": 2.34}}, "agreement": {"barrier_from_above": "The 4 functionals span 1.01 eV (39% of r²SCAN+rVV10's value), and agree on the sign.", "binding_energy": "The 4 functionals span 0.72 eV (24% of r²SCAN+rVV10's value), and agree on the sign.", "top_over_the_free_atom": "The 4 functionals span 1.73 eV (455% of r²SCAN+rVV10's value), and differ in sign."}, "rates": {"about": "log₁₀ of the passages a second of an atom at the upper landing, by Arrhenius's law with an assumed, and not calculated, attempt frequency of 10¹³ per second. It leaves out getting away on the far side, and the atom's leaving by easier ways.", "at_100_C": {"r²SCAN+rVV10": -21.7, "HSE06+rVV10": -10.8, "rev-vdW-DF2": -22.5, "RPBE": -24.4, "spread_in_decades": 13.6}, "at_400_C": {"r²SCAN+rVV10": -6.2, "HSE06+rVV10": -0.2, "rev-vdW-DF2": -6.7, "RPBE": -7.7, "spread_in_decades": 7.6}}, "landing_from_above": {"height_A": 2.5, "nearest_neighbours_A": {"S": [2.52, 2.52], "Mo": [3.01, 3.01]}, "guest_hirshfeld_moment_muB": 0.01, "guest_bader_charge_e": 0.91, "largest_move_of_a_sheet_atom_A": 0.11, "cell_moment_muB": {"r²SCAN+rVV10": 1.0, "HSE06+rVV10": 1.0, "rev-vdW-DF2": 1.0, "RPBE": 1.0}, "highest_filled_and_lowest_empty_level_from_the_upper_vacuum_eV": {"r²SCAN+rVV10": [-5.34, -4.75], "HSE06+rVV10": [-5.81, -4.66]}}, "top_of_the_path": {"height_A": -0.0, "nearest_neighbours_A": {"Mo": [2.53, 2.57, 2.81]}, "guest_hirshfeld_moment_muB": 0.06, "guest_bader_charge_e": 0.84, "sheet_bonds_made": ["Mo–S from 4.23 to 2.55 Å", "Mo–S from 4.23 to 2.55 Å"], "largest_move_of_a_sheet_atom_A": 1.69, "cell_moment_muB": {"r²SCAN+rVV10": 1.0, "HSE06+rVV10": 1.0, "rev-vdW-DF2": 1.0, "RPBE": 1.0}, "highest_filled_and_lowest_empty_level_from_the_upper_vacuum_eV": {"r²SCAN+rVV10": [-5.82, -5.27], "HSE06+rVV10": [-6.17, -5.14]}, "energy_of_bending_the_sheet_alone_eV": 2.22}, "path": {"about": "From above to below, in r²SCAN+rVV10, without the finer mesh. Energies count from the landing from above, and the images' include the smearing's entropy.", "steps": [{"minimum_eV": 0.0, "height_A": 2.5, "nearest_neighbours_A": {"S": [2.52, 2.52], "Mo": [3.01, 3.01]}}, {"hop": "climbed", "top_eV": 2.54, "images_height_A": [2.5, 2.36, 1.98, 1.08, -0.0, -1.23, -2.08, -2.36, -2.5], "images_eV": [0.0, 0.17, 1.96, 2.13, 2.54, 2.04, 1.93, 0.22, 0.0], "images_cell_moment_muB": [1.0, 1.0, 1.0, 1.0, 1.0, 1.0, 1.0, 1.0, 1.0]}, {"minimum_eV": 0.0, "height_A": -2.5, "nearest_neighbours_A": {"S": [2.52, 2.52], "Mo": [3.01, 3.01]}}], "crosses_this_far_from_the_axis_A": 1.3, "higher_paths_tops_eV": [3.35, 3.69]}, "structures": {"about": "Cartesian positions in Å, from r²SCAN+rVV10, of the guest and of 24 of the sheet's atoms about its way.", "cell": [[14.847, 8.572, 0.0], [-14.847, 8.572, 0.0], [0.0, 0.0, 17.0]], "empty": ["Mo 3.23 -1.87 0.00", "Mo 1.52 0.88 0.00", "S 3.18 0.02 1.52", "S 3.18 0.02 -1.52", "Mo 4.91 0.96 0.00", "Mo -1.52 0.88 0.00", "Mo -3.28 3.77 0.00", "S -1.61 2.75 1.52", "S -1.61 2.75 -1.52", "Mo 0.00 3.73 0.00", "S 1.61 2.75 1.52", "S 1.61 2.75 -1.52", "S 0.00 5.67 1.51", "S 0.00 5.67 -1.51", "Mo 3.28 3.77 0.00", "Mo -3.23 -1.87 0.00", "S -1.57 -2.77 1.52", "S -1.57 -2.77 -1.52", "Mo 0.00 -1.75 0.00", "S 1.57 -2.77 1.52", "S 1.57 -2.77 -1.52", "Mo -4.91 0.96 0.00", "S -3.18 0.02 1.52", "S -3.18 0.02 -1.52"], "landing_from_above": ["Li 0.00 1.08 2.49", "Mo 3.26 -1.88 0.00", "Mo 1.61 0.83 -0.04", "S 3.23 0.01 1.51", "S 3.25 -0.01 -1.54", "Mo 4.94 0.95 -0.01", "Mo -1.61 0.83 -0.04", "Mo -3.30 3.77 0.01", "S -1.61 2.74 1.50", "S -1.62 2.77 -1.51", "Mo 0.00 3.76 0.00", "S 1.61 2.74 1.50", "S 1.62 2.77 -1.51", "S 0.00 5.68 1.51", "S 0.00 5.69 -1.51", "Mo 3.30 3.77 0.01", "Mo -3.26 -1.88 0.00", "S -1.59 -2.75 1.52", "S -1.58 -2.75 -1.51", "Mo 0.00 -1.72 0.01", "S 1.59 -2.75 1.52", "S 1.58 -2.75 -1.51", "Mo -4.94 0.95 -0.01", "S -3.23 0.01 1.51", "S -3.25 -0.01 -1.54"], "top_of_the_path": ["Li -0.52 1.15 0.00", "Mo 3.38 -1.93 0.00", "Mo 2.00 0.84 0.00", "S 3.46 -0.08 1.58", "S 3.46 -0.08 -1.58", "Mo 5.06 0.87 0.00", "Mo -3.04 1.60 0.00", "Mo -3.19 4.14 0.00", "S -1.61 2.93 1.51", "S -1.61 2.93 -1.51", "Mo 0.09 3.89 0.00", "S 1.68 2.78 1.51", "S 1.68 2.78 -1.51", "S 0.04 5.78 1.52", "S 0.04 5.78 -1.52", "Mo 3.32 3.77 0.00", "Mo -3.33 -1.91 0.00", "S -1.54 -2.73 1.48", "S -1.53 -2.72 -1.48", "Mo 0.21 -1.86 0.00", "S 1.71 -2.82 1.54", "S 1.71 -2.82 -1.53", "Mo -5.36 0.66 0.00", "S -3.63 -0.10 1.57", "S -3.63 -0.10 -1.57"]}, "run_times": ["relaxation with r²SCAN+rVV10 in our DFT code (3 atoms): 6 s on 8 vCPUs (AMD EPYC).", "starting structures, relaxed by the learned potential PET-MAD-S 1.6 (79 atoms): 63 s on 4 vCPUs (AMD EPYC).", "r²SCAN+rVV10 relaxations in our DFT code, with searches for lower electronic states, 21 runs (79 to 80 atoms): 174 to 1,102 s each on 16 vCPUs (AMD EPYC, Intel Xeon).", "a search for resting places and paths, by the learned potential PET-MAD-S 1.6 (80 atoms): 933 s on 8 vCPUs (AMD EPYC).", "r²SCAN+rVV10 climbing elastic band in our DFT code, with a search for lower electronic states at its top, 4 runs (80 atoms): 2,043 to 3,902 s each on 16 vCPUs (AMD EPYC, Intel Xeon).", "single points in our DFT code, with searches for lower electronic states, by r²SCAN+rVV10, rev-vdW-DF2, RPBE, 5 runs (1 to 80 atoms): 48 to 1,028 s each on 16 vCPUs (AMD EPYC, AMD EPYC 9755, Intel Xeon).", "HSE06+rVV10 single point in our DFT code, started from r²SCAN+rVV10's, with searches for lower electronic states, 2 runs (80 atoms): 52 to 55 s each on one H100.", "single points in our DFT code, with searches for lower electronic states, by r²SCAN+rVV10 (79 atoms): 248 s on 16 vCPUs (AMD EPYC).", "HSE06+rVV10 single point in our DFT code, started from r²SCAN+rVV10's, with searches for lower electronic states, 2 runs (1 to 79 atoms): 12 to 59 s each on one H200.", "r²SCAN+rVV10 relaxation of the solid metal in our DFT code (1 atoms): 15 s on 8 vCPUs (AMD EPYC)."]}